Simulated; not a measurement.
{"formula": "Ca2Ni4SnSb3", "space_group": "P-4m2", "property": "electric field gradients and quadrupole couplings", "method": {"name": "r²SCAN", "program": "our DFT code", "known_error": "In our tests on 74 crystals, 83 quadrupole couplings of various elements lay typically 10% from the measured ones, and within 25% four times in five, though small ones can be far off."}, "notes": ["The gradients are for atoms at rest. Vzz is the tensor's principal value of largest size. A coupling is the size of eQVzz/h, for the isotope's tabulated quadrupole moment Q (Stone, IAEA, INDC(NDS)-0833, 2021). A site's number counts its element's sites in the structure's order.", "Spin–orbit coupling is left out, which can move the gradients at and beside Sn and Sb. In our tests it moved some heavy elements' by next to nothing, and Bi's in Bi₂Se₃ by over half."], "caution": "Some of these results are doubtful; see the notes after them.", "structure": {"cell": {"a": 4.367, "c": 10.255}, "sites": [["Ca", "2g", 0, 0.5, 0.2383], ["Ni", "1a", 0, 0, 0], ["Ni", "1b", 0.5, 0.5, 0], ["Ni", "2g", 0, 0.5, 0.6297], ["Sn", "1c", 0.5, 0.5, 0.5], ["Sb", "1d", 0, 0, 0.5], ["Sb", "2g", 0, 0.5, 0.8727]], "relaxed_in": "r²SCAN", "starting_structure": "a calculated one from the Alexandria database"}, "values": {"sites": {"Ca": {"Vzz_1e21_V_per_m2": 0.68, "asymmetry": 0.62, "isotope": "43Ca", "quadrupole_coupling_size_MHz": 0.666, "highest_NQR_line_MHz": 0.137}, "Ni1": {"Vzz_1e21_V_per_m2": 0.38, "asymmetry": 0.0, "isotope": "61Ni", "quadrupole_coupling_size_MHz": 1.49, "highest_NQR_line_MHz": 0.743}, "Ni2": {"Vzz_1e21_V_per_m2": -0.04, "asymmetry": 0.0, "isotope": "61Ni", "quadrupole_coupling_size_MHz": 0.176, "highest_NQR_line_MHz": 0.088}, "Ni3": {"Vzz_1e21_V_per_m2": -2.49, "asymmetry": 0.0, "isotope": "61Ni", "quadrupole_coupling_size_MHz": 9.76, "highest_NQR_line_MHz": 4.88}, "Sn": {"Vzz_1e21_V_per_m2": -16.4, "asymmetry": 0.0}, "Sb1": {"Vzz_1e21_V_per_m2": -16.5, "asymmetry": 0.0, "Vzz_axis": "along c", "isotope": "121Sb", "quadrupole_coupling_size_MHz": 216, "highest_NQR_line_MHz": 64.9}, "Sb2": {"Vzz_1e21_V_per_m2": 0.63, "asymmetry": 0.81, "Vzz_axis": "at right angles to c", "isotope": "121Sb", "quadrupole_coupling_size_MHz": 8.27, "highest_NQR_line_MHz": 2.25}}}, "ground_state": {"method": "r²SCAN", "program": "our DFT code", "energy_above_hull_meV_per_atom": 25, "magnetic_order": "none"}, "notes_on_the_results": {"notes": ["By Löwdin's projections, Sb1's p orbital along the axis of Vzz holds 1.36 electrons, and the two across it 1.11 each on average; Sb2's p orbital along the axis of Vzz holds 1.30 electrons, and the two across it 1.29 each on average. These counts move charge from anions to cations, so they compare only between sites with like neighbours, and to about 0.03 electron. In our tests such counts followed large changes of a gradient, but not always those of about 10%.", "The gradient at Ni1, Ni2 and Ni3 is less sure than the known error says. In our repeats of gradients over 0.3 × 10²¹ V/m² that passed our other checks, our DFT code's and VASP's sizes differed by over a quarter at 17 of 48 sites of Ni and 12 of 44 of Ir, against 4% of all others.", "At Ca, Ni1, Ni2, Ni3 and Sn, a coarser mesh of k-points may change the gradient by up to a quarter, or by 0.04 × 10²¹ V/m² where it is small.", "Where the asymmetry is near 1, Vzz's sign and axis say little."]}, "run_times": {"this_property": ["Our DFT code, r²SCAN single point with electric field gradients (10 atoms, 2,028 k-points): 27 s on 16 vCPUs (AMD EPYC).", "Our DFT code, r²SCAN single point with electric field gradients (10 atoms, 968 k-points): 71 s on 4 vCPUs (AMD EPYC).", "Our DFT code, r²SCAN single point (10 atoms, 432 k-points): 63 s on 4 vCPUs (AMD EPYC).", "Together these used 16 vCPU-minutes."]}}